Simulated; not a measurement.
{"material": "amorphous SiO₂/largely crystalline HfO₂ with an oxide layer of 50% Hg and 50% Mo", "family": "dipole layers between amorphous silica and largely crystalline hafnia", "design": {"dopant": "Mo", "codopant": "Hg", "share": 50}, "added_cations_1e14_per_cm2": {"Hg": 3.63, "Mo": 3.63}, "method": "Learned potentials made this structure. NEP89 quenched the two films, and PET-MAD relaxed them, and then, with every mass set to 25 u, melted the middle of the stack at 5000 K, held it at 3200 K for 4.5 ps, cooled it to 1400 K in 9 ps and then to 100 K, and relaxed it. r²SCAN at 500 eV (PAW, Γ point, dipole correction) then relaxed it for up to 12 steps, towards 0.12 eV/Å. Atoms tagged 0 stayed where the potentials put them, and those tagged 2 moved as one body. The undoped stacks' and crystalline oxides' values were calculated beforehand in the DFT code, with the same PAW files. A threshold shift is the vacuum step of a blank, which is the same stack with a layer of HfO₂, less this stack's.", "check_against_measurements": "This method missed its check: for six elements, differences between mean shifts were 0.32 V off, where 0.25 was allowed and predicting no change gives 0.44. That supports a large change's direction, and not its size. The other quantities are unchecked. No measured shift was compared for Hg. No measured shift was compared for Mo.", "limits": "There is no silicon channel, gate metal or fixed charge, and the layer was put at the interface by hand. The potentials have no explicit long-range electrostatics. PET-MAD's energies favour large dipoles more than r²SCAN's do, so it probably exaggerates differences between layers. The slab's free faces can set its gap. The melt's height is fixed by an assumed volume for each oxide, which the added thickness mostly repeats.", "note": "This is one small glass. Its step scatters from glass to glass by 0.6 to 1.2 V, depending on the layer, so only the mean of many is a prediction. A state's shares are as the DFT code divides it among the atoms, and another division would give other shares.", "zero_of_the_shifts": "The blank only adds HfO₂ to HfO₂, which should shift nothing, yet its vacuum step lies 0.26 ± 0.05 V from that of the stack with no layer, for an unknown cause. So the zero of these shifts is unsure by about that much, and those from the blank were mostly more negative than the measured ones.", "threshold_shift_of_all_cells_V": {"mean": -0.669, "standard_error": 0.073, "cells": 98, "mean_from_the_stack_with_no_layer": -0.416}, "left_out_of_the_mean_because": "the gap was under 0.2 eV", "r2SCAN": {"vacuum_step_hafnia_less_silica_eV": -1.532, "slab_gap_eV": 0.027, "highest_filled_state_shares": {"O": 0.92, "Si": 0.0, "Hf": 0.03, "Hg": 0.04, "Mo": 0.0}, "lowest_empty_state_shares": {"O": 0.93, "Si": 0.0, "Hf": 0.04, "Hg": 0.03, "Mo": 0.01}, "threshold_shift_V": -0.086, "largest_force_left_eV_per_angstrom": 0.345, "dopants": {"Hg": {"effective_coordination_number": 1.75, "oxygen_bond_angstrom": 2.092, "share_of_its_oxygens_on_Si": 0.5, "share_of_its_oxygens_on_Hf": 0.62}, "Mo": {"effective_coordination_number": 4.05, "oxygen_bond_angstrom": 1.792, "share_of_its_oxygens_on_Si": 0.06, "share_of_its_oxygens_on_Hf": 0.72}}, "Si_O_Si_bridges": 44, "oxygens_on_one_Si": 8, "O_O_bonds": 0}, "structure_from_the_learned_potentials": {"cell_angstrom": [10.5, 10.5, 30.0], "elements": "O O O O Si O Si O O O O O Si O O Si Si Si O Si Si O O O Si O Si O O Si O O O Si O O O O O Si Si O O Si O O O O O Si Si O O O O O O Si Si O Si O O O Si Si O O Si O O Si O O Hf Hf O O O O O O O O O Hf Hf O Hf O Hf Hf Hf Hf O O Hf O Hf O O O O O O O O Hf Hf O Hf Hf Hf O O O Hf O O O O O O Hf O Hf O O O O O O Hf Hf O O O Hf O O O O Hf Hf O Hg Mo O Hg Mo O O O O O O O Hg O Mo Mo O O O Hg O O O", "tags": "101100001101111010111001000011101101111100010001011101000000111001010010112112121122211212111222212212111212222211222221211211111212212111122212111111111111111111111111", "positions_angstrom": [[3.933, 8.143, 10.432], [8.443, 6.073, 7.896], [2.723, 5.563, 12.682], [5.14, 10.25, 11.741], [9.724, 2.888, 8.377], [2.887, 0.908, 8.082], [4.263, 3.494, 7.049], [10.034, 6.24, 5.886], [0.717, 9.159, 10.232], [0.774, 1.167, 11.156], [4.219, 4.968, 6.383], [8.859, 6.356, 10.485], [3.7, 1.745, 9.22], [4.544, 5.664, 10.805], [0.255, 6.158, 12.203], [7.697, 0.242, 5.907], [1.85, 2.29, 11.616], [8.454, 5.959, 6.263], [6.805, 1.757, 11.0], [1.535, 5.412, 11.584], [4.313, 5.208, 12.371], [3.634, 6.554, 8.244], [2.22, 6.694, 6.08], [7.201, 3.564, 14.265], [1.938, 1.7, 6.995], [7.77, 4.581, 5.672], [6.352, 8.117, 6.166], [4.83, 7.526, 6.022], [7.59, 4.163, 9.839], [5.968, 0.452, 10.556], [5.141, 5.926, 13.6], [3.028, 2.708, 6.293], [8.919, 8.766, 8.962], [8.691, 5.285, 9.303], [8.655, 2.882, 7.19], [9.058, 2.027, 9.6], [4.257, 8.242, 13.137], [8.247, 5.306, 17.524], [3.132, 2.01, 10.688], [8.012, 2.762, 10.622], [7.491, 9.409, 8.55], [9.236, 10.458, 5.463], [0.541, 7.594, 7.981], [1.048, 10.089, 11.535], [6.641, 9.567, 5.434], [3.904, 3.24, 8.642], [10.012, 4.357, 9.012], [6.906, 9.796, 9.975], [6.643, 8.289, 7.749], [3.573, 6.648, 9.883], [8.558, 3.912, 13.454], [2.616, 9.889, 11.816], [7.672, 0.173, 7.541], [8.711, 7.97, 12.602], [0.144, 10.117, 7.748], [0.609, 8.67, 5.58], [5.844, 3.1, 6.878], [0.024, 8.908, 8.829], [0.727, 7.261, 6.38], [7.322, 1.73, 5.355], [9.169, 6.521, 12.078], [1.293, 3.802, 11.406], [2.05, 6.154, 10.238], [1.306, 0.767, 5.823], [0.179, 10.134, 6.118], [3.996, 9.068, 11.804], [0.671, 2.4, 7.796], [9.865, 3.582, 14.319], [3.73, 6.478, 6.647], [7.495, 7.1, 5.621], [5.048, 0.901, 9.32], [7.357, 3.101, 6.261], [2.863, 7.559, 19.786], [6.129, 0.827, 16.826], [7.337, 7.149, 24.217], [3.678, 3.659, 20.253], [0.278, 9.747, 12.875], [8.485, 1.899, 24.645], [5.634, 5.851, 15.968], [8.811, 3.65, 22.832], [8.317, 9.574, 17.202], [7.632, 8.787, 19.509], [3.235, 5.396, 24.643], [0.837, 3.646, 22.639], [0.798, 8.898, 24.598], [4.209, 0.03, 20.179], [5.341, 4.091, 14.797], [8.486, 8.897, 24.645], [8.366, 7.161, 20.591], [6.086, 3.651, 22.632], [2.612, 8.336, 17.891], [4.659, 7.464, 14.963], [2.565, 4.684, 17.554], [7.337, 3.649, 24.219], [3.241, 8.903, 24.641], [6.044, 8.9, 24.586], [4.677, 8.901, 23.112], [6.815, 6.132, 19.831], [9.928, 8.9, 23.123], [3.24, 1.9, 24.641], [0.825, 8.978, 17.722], [3.556, 3.649, 22.824], [0.049, 0.587, 18.935], [3.178, 7.49, 16.207], [4.074, 9.725, 18.305], [3.561, 7.15, 22.832], [5.79, 3.49, 19.303], [4.676, 1.901, 23.112], [7.34, 0.148, 24.218], [0.796, 1.901, 24.6], [9.928, 1.9, 23.124], [2.09, 3.648, 24.222], [1.063, 6.551, 20.279], [3.13, 4.504, 15.61], [8.809, 7.152, 22.827], [6.04, 5.4, 24.589], [2.09, 7.149, 24.223], [6.087, 7.148, 22.63], [0.839, 7.152, 22.638], [5.609, 7.536, 18.157], [3.56, 0.152, 22.825], [4.641, 3.716, 12.831], [2.239, 10.164, 20.372], [2.095, 0.149, 24.224], [4.368, 1.88, 20.969], [6.16, 5.368, 17.874], [9.652, 7.096, 18.854], [4.524, 5.351, 21.058], [1.859, 2.326, 20.415], [0.792, 5.404, 24.59], [4.917, 8.864, 20.967], [8.482, 5.402, 24.642], [4.674, 5.399, 23.114], [4.859, 7.03, 20.074], [6.044, 1.902, 24.586], [8.13, 2.319, 18.279], [9.923, 8.672, 20.819], [6.437, 9.395, 17.876], [9.864, 1.68, 21.113], [8.813, 0.149, 22.832], [0.839, 0.148, 22.643], [6.088, 0.148, 22.632], [9.598, 9.284, 18.669], [9.924, 5.402, 23.118], [4.186, 5.491, 18.513], [7.599, 8.227, 14.243], [3.048, 1.277, 14.739], [10.047, 6.582, 15.867], [1.268, 4.152, 14.706], [0.858, 0.936, 20.481], [6.175, 8.629, 15.641], [6.002, 3.509, 16.818], [8.7, 3.074, 12.046], [9.803, 5.732, 20.975], [0.436, 4.291, 17.259], [2.003, 4.905, 20.209], [6.058, 0.622, 19.224], [7.28, 0.964, 15.083], [1.982, 1.73, 15.989], [6.459, 2.187, 18.194], [9.966, 5.81, 17.37], [3.187, 3.076, 18.398], [8.373, 5.463, 13.001], [3.344, 10.1, 14.899], [9.22, 0.322, 13.597], [4.619, 2.11, 14.922], [1.371, 6.384, 18.123], [2.207, 2.008, 13.182]]}, "structure_after_r2SCAN": {"cell_angstrom": [10.5, 10.5, 30.0], "elements": "O O O O Si O Si O O O O O Si O O Si Si Si O Si Si O O O Si O Si O O Si O O O Si O O O O O Si Si O O Si O O O O O Si Si O O O O O O Si Si O Si O O O Si Si O O Si O O Si O O Hf Hf O O O O O O O O O Hf Hf O Hf O Hf Hf Hf Hf O O Hf O Hf O O O O O O O O Hf Hf O Hf Hf Hf O O O Hf O O O O O O Hf O Hf O O O O O O Hf Hf O O O Hf O O O O Hf Hf O Hg Mo O Hg Mo O O O O O O O Hg O Mo Mo O O O Hg O O O", "tags": "101100001101111010111001000011101101111100010001011101000000111001010010112112121122211212111222212212111212222211222221211211111212212111122212111111111111111111111111", "positions_angstrom": [[3.906, 8.107, 10.425], [8.443, 6.073, 7.896], [2.733, 5.619, 12.594], [5.179, 10.202, 11.752], [9.724, 2.888, 8.377], [2.887, 0.908, 8.082], [4.263, 3.494, 7.049], [10.034, 6.24, 5.886], [0.718, 9.126, 10.238], [0.71, 1.129, 11.2], [4.219, 4.968, 6.383], [8.805, 6.303, 10.492], [3.676, 1.753, 9.226], [4.542, 5.626, 10.71], [0.24, 6.144, 12.17], [7.697, 0.242, 5.907], [1.811, 2.236, 11.65], [8.454, 5.959, 6.263], [6.811, 1.752, 11.008], [1.514, 5.393, 11.548], [4.294, 5.201, 12.265], [3.634, 6.554, 8.244], [2.22, 6.694, 6.08], [7.103, 3.498, 14.096], [1.938, 1.7, 6.995], [7.77, 4.581, 5.672], [6.352, 8.117, 6.166], [4.83, 7.526, 6.022], [7.553, 4.127, 9.756], [5.972, 0.451, 10.565], [5.166, 5.935, 13.455], [3.028, 2.708, 6.293], [8.92, 8.77, 8.978], [8.669, 5.264, 9.281], [8.655, 2.882, 7.19], [9.062, 2.007, 9.583], [4.13, 8.291, 13.127], [8.22, 5.41, 17.277], [3.064, 2.014, 10.678], [7.999, 2.755, 10.568], [7.491, 9.409, 8.55], [9.236, 10.458, 5.463], [0.541, 7.594, 7.981], [1.067, 10.053, 11.523], [6.641, 9.567, 5.434], [3.904, 3.24, 8.642], [10.012, 4.357, 9.012], [6.902, 9.802, 9.971], [6.643, 8.289, 7.749], [3.541, 6.62, 9.852], [8.51, 3.89, 13.384], [2.658, 9.961, 11.714], [7.672, 0.173, 7.541], [8.712, 7.982, 12.531], [0.144, 10.117, 7.748], [0.609, 8.67, 5.58], [5.844, 3.1, 6.878], [0.024, 8.908, 8.829], [0.727, 7.261, 6.38], [7.322, 1.73, 5.355], [9.152, 6.506, 12.064], [1.27, 3.765, 11.504], [2.021, 6.091, 10.179], [1.306, 0.767, 5.823], [0.179, 10.134, 6.118], [3.988, 9.073, 11.748], [0.671, 2.4, 7.796], [9.766, 3.461, 14.29], [3.73, 6.478, 6.647], [7.495, 7.1, 5.621], [5.016, 0.902, 9.366], [7.357, 3.101, 6.261], [2.824, 7.928, 19.376], [6.16, 0.995, 16.632], [7.305, 7.451, 23.904], [3.575, 4.047, 19.928], [0.426, 9.64, 12.921], [8.452, 2.202, 24.332], [5.532, 5.854, 15.832], [8.779, 3.953, 22.519], [8.239, 9.717, 16.891], [7.565, 9.088, 19.27], [3.202, 5.698, 24.329], [0.805, 3.949, 22.326], [0.766, 9.201, 24.284], [4.141, 0.35, 19.918], [5.236, 4.066, 14.659], [8.454, 9.2, 24.332], [8.294, 7.442, 20.282], [6.053, 3.954, 22.319], [2.595, 8.738, 17.498], [4.604, 7.429, 14.843], [2.556, 5.281, 17.052], [7.305, 3.952, 23.905], [3.208, 9.205, 24.328], [6.012, 9.203, 24.273], [4.644, 9.204, 22.799], [6.776, 6.398, 19.554], [9.896, 9.202, 22.81], [3.207, 2.202, 24.328], [0.759, 9.23, 17.404], [3.524, 3.952, 22.511], [-0.054, 0.884, 18.559], [3.093, 7.281, 16.164], [4.044, 10.072, 18.039], [3.528, 7.452, 22.519], [5.803, 3.732, 19.054], [4.644, 2.204, 22.798], [7.308, 0.45, 23.905], [0.763, 2.203, 24.287], [9.896, 2.203, 22.811], [2.058, 3.95, 23.909], [1.009, 6.985, 20.086], [3.087, 4.607, 15.235], [8.777, 7.455, 22.514], [6.007, 5.702, 24.276], [2.058, 7.452, 23.909], [6.054, 7.45, 22.317], [0.806, 7.454, 22.325], [5.494, 7.765, 17.897], [3.527, 0.454, 22.512], [4.566, 3.695, 12.73], [2.147, 10.558, 20.037], [2.062, 0.451, 23.91], [4.238, 2.231, 20.66], [6.167, 5.454, 17.713], [9.44, 7.389, 18.5], [4.581, 5.635, 20.782], [1.742, 2.754, 19.887], [0.76, 5.706, 24.277], [4.807, 9.156, 20.694], [8.45, 5.704, 24.328], [4.641, 5.701, 22.801], [4.798, 7.329, 19.774], [6.012, 2.204, 24.272], [8.151, 2.435, 18.085], [9.97, 8.887, 20.494], [6.368, 9.597, 17.608], [9.832, 2.023, 20.792], [8.78, 0.452, 22.519], [0.806, 0.451, 22.329], [6.055, 0.451, 22.319], [9.53, 9.528, 18.342], [9.892, 5.705, 22.804], [4.153, 5.719, 18.347], [7.502, 8.297, 14.083], [2.9, 1.16, 14.848], [9.848, 6.971, 15.655], [1.19, 4.067, 14.476], [0.786, 1.326, 20.045], [6.044, 8.695, 15.452], [6.015, 3.593, 16.622], [8.716, 3.144, 11.952], [9.783, 6.038, 20.67], [0.497, 4.686, 16.786], [2.052, 5.402, 20.381], [6.023, 0.849, 19.069], [7.361, 1.114, 14.883], [1.856, 1.836, 15.992], [6.478, 2.336, 18.015], [9.88, 6.092, 17.092], [3.065, 3.635, 18.036], [8.382, 5.478, 13.054], [3.111, 9.981, 15.366], [9.33, 0.236, 13.546], [4.422, 2.066, 14.906], [1.203, 6.633, 17.984], [2.169, 1.853, 13.212]]}, "run_times": ["melt and quench of 2 cells with the learned potential PET-MAD, 64 runs (168 atoms): 3,523 to 6,731 s each on 4 vCPUs (AMD EPYC, Intel Xeon).", "r²SCAN relaxation, 121 runs (168 atoms): 166 to 1,417 s each on 16 vCPUs (AMD EPYC, Intel Xeon).", "HSE06 single point, 3 runs (168 atoms): 482 to 1,076 s each on 16 vCPUs (AMD EPYC, Intel Xeon)."]}